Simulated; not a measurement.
{"formula": "Mg14CoVO16", "space_group": "P4/mmm", "property": "band gap", "method": {"name": "HSE06, without phonons or spin–orbit coupling", "program": "dft", "known_error": "In our tests on 44 magnetic insulators of 3d metals, HSE06 missed the measured gap, mostly an edge of absorption, by 0.7 eV on average, and was usually too wide."}, "notes": ["HSE06 can hold up moments and open a false gap in a compound that is really a metal, as many with one d electron or a mixed valence are.", "The remaining notes are on the crystal's structure and ground state.", "r²SCAN+U can choose the wrong magnetic order, or give one to a crystal that really has none."], "caution": "The crystal's structure or ground state is in some doubt; see the notes after the results.", "structure": {"cell": {"a": 8.435, "c": 4.219}, "sites": [["Mg", "2e", 0, 0.5, 0.5], ["Mg", "4k", 0.2494, 0.2494, 0.5], ["Mg", "4l", 0.2498, 0, 0], ["Mg", "4n", 0.249, 0.5, 0], ["Co", "1b", 0, 0, 0.5], ["V", "1d", 0.5, 0.5, 0.5], ["O", "1a", 0, 0, 0], ["O", "1c", 0.5, 0.5, 0], ["O", "2f", 0, 0.5, 0], ["O", "4j", 0.2499, 0.2499, 0], ["O", "4m", 0.2525, 0, 0.5], ["O", "4o", 0.2453, 0.5, 0.5]], "relaxed_in": "r²SCAN+U (U = 2.3 eV on Co and 1 eV on V)", "starting_structure": "a calculated one from the Materials Project"}, "values": {"band_gap_eV": 2.49, "gap_type": null, "least_direct_gap_eV": null, "sizes_of_the_largest_moments_within_atomic_spheres_μB": {"Co": 2.61, "V": 2.19}}, "ground_state": {"method": "r²SCAN+U", "program": "dft", "energy_above_hull_meV_per_atom": 35, "band_gap_eV": 1.32, "magnetic_order": "antiferromagnetic"}, "notes_on_the_results": {"notes": ["Whether the gap is direct is left open, since the calculated cell, of 64 atoms, is nearly 32 copies of a smaller one, whose bands it folds together.", "The remaining notes are on the crystal's structure and ground state.", "The lowest calculated mixture of competing phases rests on the fitted energy of Co, with which that metal's compounds are usually off by 0.1 eV for each of its atoms, and seldom by over 0.3. Alloys and other metal-rich compounds of Co are left out in r²SCAN+U, and one of them might lower the mixture."]}, "run_times": {"this_property": ["HSE06 single point with band energies (64 atoms, 12 k-points, bands at 4 k-points, spin-polarised): 82 s on 32 vCPUs (AMD EPYC)."]}}